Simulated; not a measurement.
{"formula": "NaAlP", "space_group": "C2/m", "property": "relaxed structure and formation energy", "method": {"name": "r²SCAN", "program": "dft", "known_error": "On compounds other than oxides and halides in our tests, it missed measured formation enthalpies by 0.06 eV per atom and volumes by 1.6% on average. Its competing phases and elements may have used any of our builds. Put on one zero, their energies agreed within 0.13 meV per atom in nine of ten, but about one magnetic run in fifty ended in another state."}, "notes": ["A learned potential took the relaxation's first steps, and DFT finished it. No distortion of lower symmetry was looked for, except any that an order of spins or orbitals brings, so the crystal may be unstable against one.", "The hull is built from a list of measured and predicted phases of these elements, in the same method. Most of those were relaxed by a learned potential and then loosely by DFT, which in a few left the potential's cell as it was.", "The formation energy is relative to bcc Na, fcc Al and black P (measured enthalpies usually start from red P or else from white P, which lies higher).", "Our list of phases has no other structure of this formula, so none was compared."], "caution": "Some of these results are doubtful; see the notes after them.", "values": {"formation_energy_eV_per_atom": -0.591, "energy_above_hull_meV_per_atom": 12, "cohesive_energy_eV_per_atom": 3.28, "band_gap_eV": 0.7, "gap_is_direct": false, "least_direct_gap_eV": 1.65, "density_g_per_cm3": 2.08, "volume_Å3_per_atom": 21.55, "magnetic_order": "none", "dimensions_of_bonding": 3, "is_polar": false, "nearest_neighbours_Å": {"Al–P": 2.42, "Na–P": 2.89}, "neighbours": {"Na": "4 P (1 at 2.89, 2 at 2.93 and 1 at 2.94 Å) [NaP₄, with angles of 83, 106 and 127°]", "Al": "3 P (2 at 2.42 and 1 at 2.47 Å) and 1 Al at 2.64 Å [AlP₃, with angles of 102 and 106°]", "P": "3 Al (2 at 2.42 and 1 at 2.47 Å) and 4 Na (1 at 2.89, 2 at 2.93 and 1 at 2.94 Å)"}, "shortest_distances_of_other_pairs_Å": {"Na–Al": 3.39, "Na–Na": 3.53}, "lowest_mixture_of_other_formulas": [{"formula": "Na3AlP2", "space_group": "Ibam", "share_of_atoms": 0.667, "formation_energy_eV_per_atom": -0.655, "structure_is_from": "the Materials Project"}, {"formula": "AlP", "space_group": "F-43m", "share_of_atoms": 0.222, "formation_energy_eV_per_atom": -0.746, "structure_is_from": "the Materials Project"}, {"formula": "Al", "share_of_atoms": 0.111}], "energy_above_that_mixture_meV_per_atom": 12}, "structure": {"cell": {"a": 9.658, "b": 3.863, "c": 7.054, "beta": 100.74}, "sites": [["Na", "4i", 0.1238, 0, 0.345], ["Al", "4i", 0.3746, 0, 0.0499], ["P", "4i", 0.1792, 0, 0.7698]], "relaxed_in": "r²SCAN", "before_relaxation": {"source": "a calculated one from the Alexandria database", "space_group": "C2/m", "cell": {"a": 9.696, "b": 3.879, "c": 7.115, "beta": 100.68}, "sites": [["Na", "4i", 0.1239, 0, 0.3453], ["Al", "4i", 0.3747, 0, 0.0493], ["P", "4i", 0.1789, 0, 0.7699]]}}, "notes_on_the_results": {"notes": ["With a gap as narrow as this crystal's, r²SCAN can put the wrong valley lowest, as it does in Ge.", "Through its 4 P, Na shares edges with 3 Na and 1 Al, and corners with 6 Na (Na–P–Na 83 to 127°) and 10 Al. Through its 3 P, Al shares edges with 1 Na and 2 Al, and corners with 10 Na and 2 Al (Al–P–Al 106°).", "The relaxed crystal is itself among the listed phases, one from Alexandria.", "No moments survive from a start with parallel spins.", "The band gap is indirect, from a point near k = (1, 0.09, 0) to a point near k = (0, 0, 0.13). The least direct gap lies at the zone-boundary point k = (1, 0, 0). Here k is in the reciprocal axes of the conventional cell.", "At its size, the gap in r²SCAN is typically 20 to 40% too narrow, by our tests, and can be under half the real one."]}, "run_times": {"relaxation_and_ground_state": ["The learned potential PET-MAD, first guess at the structure, which DFT may not use (6 atoms): 13 s on 4 vCPUs (AMD EPYC).", "r²SCAN single point, 2 runs (6 atoms): 6 s (72 k-points, spin-polarised) and 8 s (300 k-points) on 4 vCPUs (Intel Xeon).", "r²SCAN relaxation (6 atoms, 162 k-points, 6 steps): 11 s on 4 vCPUs (Intel Xeon).", "r²SCAN single point with band energies (6 atoms, 192 k-points, bands at 282 k-points): 6 s on 16 vCPUs (AMD EPYC).", "r²SCAN single point with band energies, 2 runs (6 atoms, 192 k-points): 6 s (bands at 35 k-points) and 6 s (bands at 10 k-points) on 4 vCPUs (Intel Xeon).", "Together these used 4.9 vCPU-minutes."]}}